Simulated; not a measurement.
{"formula": "BaAg2CrS4", "space_group": "I-42m", "property": "magnetic ground state among collinear orders", "method": {"name": "r²SCAN", "program": "dft", "known_error": "On insulators without a U in our tests, it told rightly whether a magnet has a net moment or is an antiferromagnet in 124 of 135, missed measured ordered moments by 0.4 μB on average, and gave an order to 9 of 22 that really have none. Its competing phases and elements may have used any of our builds. Put on one zero, their energies agreed within 0.13 meV per atom in nine of ten, but about one magnetic run in fifty ended in another state."}, "notes": ["The moments are spins alone, and a site's is that within a sphere whose radius is about 0.4 of its atom's shortest bond."], "caution": "Some of these results are doubtful; see the notes after them.", "values": {"magnetic_order": "antiferromagnetic", "kind_of_order_is_decided_in_this_method": true, "net_moment_μB_per_formula_unit": 0.0, "site_moments_μB": {"Cr": [1.85, -1.85], "S": [0.03, -0.03]}, "list_of_orders": [{"order": "the ground state's order (spins opposed in all of the Cr–Cr pairs at 6.29 Å and none at 6.75 Å)", "energy_meV_per_magnetic_atom": -7.5}, {"order": "spins opposed in half of the Cr–Cr pairs at 6.29 Å and half at 6.75 Å", "energy_meV_per_magnetic_atom": -4.1}, {"order": "spins opposed in half of the Cr–Cr pairs at 6.29 Å and all at 6.75 Å", "energy_meV_per_magnetic_atom": -2.9}, {"order": "parallel spins", "energy_meV_per_magnetic_atom": 0}]}, "structure": {"cell": {"a": 6.753, "c": 8.192}, "sites": [["Ag", "4d", 0, 0.5, 0.25], ["Ba", "2a", 0, 0, 0], ["Cr", "2b", 0, 0, 0.5], ["S", "8i", 0.1876, 0.1876, 0.3462]], "relaxed_in": "r²SCAN", "starting_structure": "a calculated one from the Alexandria database"}, "ground_state": {"method": "r²SCAN", "program": "dft", "energy_above_hull_meV_per_atom": 76}, "notes_on_the_results": {"notes": ["By their coarse meshes of k-points, the list's energies can be several meV off.", "Spins are opposed in all of the Cr–Cr pairs at 6.29 Å and in none at 6.75 Å. The spins form alternating (001) layers, 4.1 Å apart. With its spins parallel, the net moment is 2.00 μB per formula unit, which counts the spin outside the spheres too.", "This is the lowest state found from five collinear starts. The list's distances and energies, per Cr, are from rougher runs with fewer k-points, on the structure relaxed from parallel spins. With the full k-points, and relaxed only where that promised a gain, this state lies 6.1 meV per Cr below parallel spins. Relaxing this order promised next to no gain, so its structure is the one to which the parallel start relaxed. The list leaves out the state without moments, which lies at +1071.", "Without a U, the gap in r²SCAN of a compound with moments on an open d shell can be several times too narrow."]}}